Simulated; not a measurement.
{"formula": "Sc3Mg4Ag", "space_group": "P4/mmm", "property": "magnetic moments under pressure", "method": {"name": "r²SCAN, from cells of slightly less and more volume with the shape and atoms relaxed, at 0 K", "program": "dft", "known_error": "In our tests of r²SCAN on three strongly magnetic metals, the net moment's fall with pressure was within 12% of the measured one in two of them, but three times too small in YFe₂, and in 29 crystals whose d ln m/d ln V was 1 or more, another meta-GGA found no magnetic order in half, and typically differed by a factor of two in the rest."}, "caution": "The crystal's structure or ground state is in some doubt; see the notes after the results.", "structure": {"cell": {"a": 3.495, "c": 14.37}, "sites": [["Sc", "1a", 0, 0, 0], ["Sc", "2g", 0, 0, 0.2566], ["Mg", "2h", 0.5, 0.5, 0.129], ["Mg", "2h", 0.5, 0.5, 0.3936], ["Ag", "1b", 0, 0, 0.5]], "relaxed_in": "r²SCAN", "starting_structure": "a calculated one from the Alexandria database"}, "values": {"log_moment_slope_with_log_volume": 0.89, "hydrostatic_bulk_modulus_GPa": 53.8}, "ground_state": {"method": "r²SCAN", "program": "dft", "energy_above_hull_meV_per_atom": 25, "magnetic_order": "antiferromagnetic", "kind_of_order_is_decided_in_this_method": false}, "notes_on_the_results": {"notes": ["With 2% less and more volume (steps of 0.02 in ln V), and the shape and atoms relaxed, in the same magnetic order, the pressure changes by +1.12 and −1.03 GPa, which is a bulk modulus of 53.8 GPa. Each 1% of volume changes a by 0.29% and c by 0.41%.", "The integral of the spin density's size, which is 0.19 μB per atom, changes by −1.74% when squeezed and by +1.83% when stretched, so d ln m/d ln V is 0.89.", "The remaining notes are on the crystal's structure and ground state.", "The magnetic order is undecided, since the lowest states are too close to rank with confidence. DFT often gives a metal weak moments that the real one lacks, so this one's may not be real."]}, "run_times": {"this_property": ["r²SCAN relaxation in a fixed cell, 7 runs (16 atoms, 256 k-points, spin-polarised): from 31 s (1 step) to 2.7 min (3 steps) on 16 vCPUs, summing to 7.1 min."]}}